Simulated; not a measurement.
{"formula": "Zn3V9O16", "space_group": "C2", "property": "magnetic ground state among collinear orders", "method": {"name": "r²SCAN+U (U = 1 eV on V)", "program": "dft", "known_error": "On oxides and halides with a U in our tests, it told rightly whether a magnet has a net moment or is an antiferromagnet in 158 of 184, missed measured ordered moments by 0.3 μB on average, and gave an order to 10 of 11 that really have none. Its competing phases and elements may have used one too. Put on one zero, their energies agreed within 0.13 meV per atom in nine of ten, but about one magnetic run in fifty ended in another state."}, "notes": ["The moments are spins alone, and a site's is that within a sphere whose radius is about 0.4 of its atom's shortest bond.", "A label such as V1 counts that element's sites, in the structure's order.", "In our tests on oxides, the gap in r²SCAN with a U missed measured ones by 0.5 eV on average, and was about as often too wide as too narrow.", "With a U, an order of the d orbitals can distort a crystal far more than it really does."], "caution": "Some of these results are doubtful; see the notes after them.", "structure": {"cell": {"a": 8.479, "b": 8.405, "c": 8.384, "beta": 90.53}, "sites": [["Zn", "2a", 0, 0, 0], ["Zn", "4c", 0.2451, 0.752, 0.7521], ["V", "2b", 0, 0.5093, 0.5], ["V", "4c", 0.1174, 0.1272, 0.62], ["V", "4c", 0.123, 0.3736, 0.8737], ["V", "4c", 0.1266, 0.6245, 0.1244], ["V", "4c", 0.1274, 0.8769, 0.3746], ["O", "4c", 0.1094, 0.613, 0.8805], ["O", "4c", 0.1142, 0.8808, 0.6099], ["O", "4c", 0.1209, 0.1128, 0.3777], ["O", "4c", 0.1206, 0.3862, 0.1115], ["O", "4c", 0.1267, 0.3749, 0.6329], ["O", "4c", 0.1326, 0.8621, 0.1366], ["O", "4c", 0.1368, 0.1357, 0.867], ["O", "4c", 0.1371, 0.6346, 0.3704]], "relaxed_in": "r²SCAN+U (U = 1 eV on V)", "starting_structure": "a guess, made by putting other elements into another crystal's structure, and relaxing or resizing it with learned potentials"}, "values": {"magnetic_order": "antiferromagnetic", "kind_of_order_is_decided_in_this_method": true, "net_moment_μB_per_formula_unit": 0.0, "site_moments_μB": {"V1": [1.49, -1.49], "V5": [1.47, -1.47], "V2": [1.78, -1.78], "V4": [1.49, -1.49], "V3": [1.54, -1.54]}, "list_of_orders": [{"order": "the ground state's order (spins opposed in none of the V2–V2 pairs at 2.81 Å, all of the V2–V5 pairs at 2.92 Å, half of the V3–V4 pairs at 2.98 Å, none of the V4–V5 pairs at 3.00 Å, all of the V3–V4 pairs at 3.00 Å and all of the V1–V5 pairs at 3.44 Å)", "energy_meV_per_magnetic_atom": -30}, {"order": "spins opposed in none of the V2–V2 pairs at 2.81 Å, all of the V2–V5 pairs at 2.92 Å, half of the V3–V4 pairs at 2.98 Å, none of the V4–V5 pairs at 3.00 Å, all of the V3–V4 pairs at 3.00 Å and none of the V1–V5 pairs at 3.44 Å", "energy_meV_per_magnetic_atom": -26}, {"order": "spins opposed in none of the V2–V2 pairs at 2.81 Å, all of the V2–V5 pairs at 2.92 Å, half of the V3–V4 pairs at 2.98 Å, all of the V4–V5 pairs at 3.00 Å, none of the V3–V4 pairs at 3.00 Å and all of the V1–V5 pairs at 3.44 Å", "energy_meV_per_magnetic_atom": -25}, {"order": "spins opposed in all of the V2–V2 pairs at 2.81 Å, none of the V2–V5 pairs at 2.92 Å, half of the V3–V4 pairs at 2.98 Å, all of the V4–V5 pairs at 3.00 Å, none of the V3–V4 pairs at 3.00 Å and half of the V1–V5 pairs at 3.44 Å", "energy_meV_per_magnetic_atom": -5.8}, {"order": "parallel spins", "energy_meV_per_magnetic_atom": 0}]}, "ground_state": {"method": "r²SCAN+U", "program": "dft", "energy_above_hull_meV_per_atom": 6}, "notes_on_the_results": {"notes": ["By their coarse meshes of k-points, the list's energies can be several meV off.", "The crystal's relaxation began in space group P-4m2 with 28 atoms in the primitive cell, and didn't keep that symmetry.", "Spins are parallel out to 2.82 Å, and opposed in all of the V2–V5 pairs at 2.95 Å and in none of the V2–V3 pairs at 2.97 Å.", "This is the lowest state found from 65 collinear starts. The list's distances and energies, per V, are from rougher runs with fewer k-points, on the structure relaxed from parallel spins. With the two compared states relaxed and with the full k-points, this state lies 34 meV per V below parallel spins. The list leaves out further states, from −25 up.", "The electrons with a U may settle in several states, and this is the lowest that a search found in this cell. The orbitals with a U have less symmetry than the starting structure, and the atoms were free to follow. A run that starts from free atoms' orbitals, with high parallel spins, ends instead in a metal. That lies 5 meV per atom above the lowest state that a search of the orbitals finds, with both on a starting guess that a learned potential had relaxed and DFT hadn't."]}}